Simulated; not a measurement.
{"formula": "Ag2SnSiTe4", "space_group": "Fmm2", "property": "infrared spectrum", "method": {"name": "r²SCAN+rVV10, from the harmonic vibrations at Γ and the Born charges, with the response to a field in r²SCAN", "program": "dft", "known_error": "In our tests of r²SCAN on 200 measured infrared and Raman lines of 41 crystals, half of the frequencies were within 1.6% and nine in ten within 7%, soft ones worst, but no intensity was compared with a measurement."}, "notes": ["By symmetry, the optical modes are 3A2, seen in Raman spectra alone; and 6A1 + 6B1 + 6B2, seen in both Raman and infrared spectra.", "Only a few kinds of bond are examined in naming a mode's motion, so it may also stretch others.", "The lines are at their harmonic, transverse frequencies. Stability away from Γ wasn't calculated. Intensities are areas, averaged over directions and for a mole of the formula as it's written. A relative one has the largest as 100, and is null where symmetry forbids the line. Brackets give the direction of the field that is absorbed. Only the main shares of the kinetic energy are given.", "The values leave out spin–orbit coupling.", "The remaining notes are on the crystal's structure and ground state.", "r²SCAN+rVV10 puts Cu's and Ag's filled d levels too high, so such a compound's gap is typically 0.6 to 1.1 eV too narrow, and can close."], "caution": "Some of these results are doubtful; see the notes after them.", "values": {"infrared_active_lines": 18, "strongest_line_cm-1": 106, "its_intensity_km_per_mol": 559, "total_intensity_km_per_mol": 1762, "highest_polar_longitudinal_frequency_cm-1": 363, "lines": [{"frequency_cm-1": 19, "symmetry": "B1 (∥ a)", "relative_intensity": 0, "raman_active": true, "kinetic_energy": "Te 41%, Sn 33%, Ag 25%"}, {"frequency_cm-1": 30, "symmetry": "B2 (∥ b)", "relative_intensity": 0, "raman_active": true, "kinetic_energy": "Te 50%, Ag 35%, Sn 15%"}, {"frequency_cm-1": 37, "symmetry": "A2", "relative_intensity": null, "raman_active": true, "kinetic_energy": "Ag 74%, Te 26%"}, {"frequency_cm-1": 52, "symmetry": "B2 (∥ b)", "relative_intensity": 0, "raman_active": true, "kinetic_energy": "Ag 66%, Te 27%"}, {"frequency_cm-1": 59, "symmetry": "A1 (∥ c)", "relative_intensity": 0, "raman_active": true, "kinetic_energy": "Sn 46%, Te 42%"}, {"frequency_cm-1": 61, "symmetry": "B1 (∥ a)", "relative_intensity": 0, "raman_active": true, "kinetic_energy": "Ag 47%, Te 46%"}, {"frequency_cm-1": 96, "symmetry": "B1 (∥ a)", "relative_intensity": 5, "raman_active": true, "kinetic_energy": "Ag 63%, Te 25%", "motion": "stretches Ag–Te"}, {"frequency_cm-1": 98, "symmetry": "A1 (∥ c)", "relative_intensity": 4, "raman_active": true, "kinetic_energy": "Ag 55%, Te 41%", "motion": "stretches Ag–Te"}, {"frequency_cm-1": 101, "symmetry": "A1 (∥ c)", "relative_intensity": 1, "raman_active": true, "kinetic_energy": "Te 89%", "motion": "bends SiTe₄ groups"}, {"frequency_cm-1": 106, "symmetry": "B2 (∥ b)", "relative_intensity": 100, "raman_active": true, "kinetic_energy": "Sn 67%, Te 32%", "motion": "stretches Sn–Te"}, {"frequency_cm-1": 111, "symmetry": "A2", "relative_intensity": null, "raman_active": true, "kinetic_energy": "Te 100%", "motion": "turns SiTe₄ groups"}, {"frequency_cm-1": 119, "symmetry": "B2 (∥ b)", "relative_intensity": 4, "raman_active": true, "kinetic_energy": "Te 63%, Ag 35%", "motion": "stretches Ag–Te"}, {"frequency_cm-1": 120, "symmetry": "B1 (∥ a)", "relative_intensity": 4, "raman_active": true, "kinetic_energy": "Te 56%, Sn 34%", "motion": "stretches Sn–Te"}, {"frequency_cm-1": 130, "symmetry": "B1 (∥ a)", "relative_intensity": 13, "raman_active": true, "kinetic_energy": "Te 62%, Ag 30%", "motion": "stretches Ag–Te"}, {"frequency_cm-1": 133, "symmetry": "B2 (∥ b)", "relative_intensity": 3, "raman_active": true, "kinetic_energy": "Te 61%, Ag 39%", "motion": "stretches Ag–Te"}, {"frequency_cm-1": 138, "symmetry": "A2", "relative_intensity": null, "raman_active": true, "kinetic_energy": "Te 75%, Ag 25%", "motion": "bends SiTe₄ groups"}, {"frequency_cm-1": 140, "symmetry": "A1 (∥ c)", "relative_intensity": 6, "raman_active": true, "kinetic_energy": "Te 68%, Sn 31%", "motion": "stretches Sn–Te"}, {"frequency_cm-1": 158, "symmetry": "A1 (∥ c)", "relative_intensity": 0, "raman_active": true, "kinetic_energy": "Te 91%", "motion": "stretches Si–Te symmetrically"}, {"frequency_cm-1": 315, "symmetry": "B1 (∥ a)", "relative_intensity": 46, "raman_active": true, "kinetic_energy": "Si 88%", "motion": "stretches Si–Te antisymmetrically"}, {"frequency_cm-1": 344, "symmetry": "A1 (∥ c)", "relative_intensity": 30, "raman_active": true, "kinetic_energy": "Si 88%", "motion": "stretches Si–Te antisymmetrically"}, {"frequency_cm-1": 354, "symmetry": "B2 (∥ b)", "relative_intensity": 97, "raman_active": true, "kinetic_energy": "Si 90%", "motion": "stretches Si–Te antisymmetrically"}]}, "structure": {"cell": {"a": 8.393, "b": 10.128, "c": 11.712}, "sites": [["Ag", "8b", 0.25, 0.25, 0], ["Sn", "4a", 0, 0, 0.2207], ["Si", "4a", 0, 0, 0.7647], ["Te", "8c", 0, 0.2112, 0.6557], ["Te", "8d", 0.2421, 0, 0.8972]], "relaxed_in": "r²SCAN+rVV10", "starting_structure": "a calculated one from the Alexandria database"}, "ground_state": {"method": "r²SCAN+rVV10", "program": "dft", "energy_above_hull_meV_per_atom": 71, "magnetic_order": "none"}, "notes_on_the_results": {"notes": ["The second strongest line, at 354 cm⁻¹, is 97% as strong as the strongest, so a small error could make them change places.", "The Born charges, as means over directions and each element's atoms, are 1.07 for Ag, 3.42 for Sn, 2.57 for Si and −2.03 for Te. A line's dipole needn't follow from the mean Born charges, since their principal values run from 1.47 to 6.42 for Sn, from 1.90 to 3.28 for Si and from −5.14 to −1.00 for Te.", "The lowest vibration at Γ, at 19 cm⁻¹, is too near zero to tell whether the crystal would distort."]}, "run_times": {"this_property": ["r²SCAN+rVV10 finite-difference Γ-point phonons with their ground state (8 atoms, 192 k-points): 2.8 min on 16 vCPUs (Intel Xeon).", "r²SCAN DFPT permittivity and Born charges with their ground state (8 atoms, 192 k-points, 864-point k-mesh for the density and further k-points of its own for the field's response): 4.8 min on 16 vCPUs (AMD EPYC).", "Together these used 2.0 vCPU-hours."]}}